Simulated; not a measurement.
{"formula": "WNi4Pt3", "space_group": "C2/m", "property": "orbital make-up of the electronic states", "method": {"name": "r²SCAN, with Löwdin's projections of the states", "program": "our DFT code", "known_error": "In our tests on 61 crystals, our DFT code and VASP agreed within 0.05 eV on a centre and 1 point on a share nine times in ten, but another choice of orbitals often changes a share by 10 to 60% of itself, and typically moves a centre by 0.1 eV, or by 0.3 for an early metal's d and 0.7 for a metal's p."}, "notes": ["Our DFT code projects the states on free atoms' orbitals, made orthogonal by Löwdin's method, and our own script averages over energy, so counts and shares are approximate.", "A shell's centre is the mean energy of the middle 80% of its filled states, over all its element's atoms, and its marks are the means around their 10% and 90% points. Its count includes its share of the bonds, so a formally empty shell has one too.", "Energies are from the Fermi level, and states are counted down to −12 eV, or −17 for W 5d. A shell may have gaps between its marks, so its centre is a mean and needn't be a level. Weight in a distant band can pull a mark far out, and the centre too.", "Densities of states are of both spins, and are converged to about 5%, except beside narrow peaks and in dips. Those at the Fermi level are averaged over about 0.1 eV, so beside a steep edge they take in its tail.", "The rest of the states lies in shells that aren't named, such as most elements' outer s, or in no orbital, as between the atoms. Most metals' empty p shells aren't projected on, so their neighbours' counts and shares take in part of that weight.", "These states are calculated without spin–orbit coupling, which would split Pt 5d and W 5d."], "caution": "The crystal's structure or ground state is in some doubt; see the notes after the results.", "values": {"filled_shells": {"W 5d": {"electrons_per_atom": 4.9, "centre_eV": -3.72, "lower_mark_eV": -6.3, "upper_mark_eV": -1.0}, "Ni 3d": {"electrons_per_atom": 8.8, "centre_eV": -1.93, "lower_mark_eV": -4.2, "upper_mark_eV": -0.6}, "Pt 5d": {"electrons_per_atom": 9.0, "centre_eV": -3.93, "lower_mark_eV": -6.1, "upper_mark_eV": -1.0}}, "states_at_the_fermi_level_per_eV_per_atom": 0.74, "mean_states_per_eV_per_atom_in_ranges_from_the_fermi_level": {"−1.5 to 0 eV": 1.58, "−0.3 to 0 eV": 0.75, "0 to 0.3 eV": 0.76, "0 to 1.5 eV": 0.71}, "shares_at_the_fermi_level_percent": {"Ni 3d": 51, "Pt 5d": 26, "W 5d": 13, "the rest": 11}, "states_at_the_fermi_level_per_eV_per_atom_of_its_element": {"W 5d": 0.75, "Ni 3d": 0.75, "Pt 5d": 0.51}}, "structure": {"cell": {"a": 8.156, "b": 3.771, "c": 7.614, "beta": 117.83}, "sites": [["W", "2a", 0, 0, 0], ["Ni", "4i", 0.2489, 0, 0.8786], ["Ni", "4i", 0.2524, 0, 0.3692], ["Pt", "2c", 0, 0, 0.5], ["Pt", "4i", 0.4964, 0, 0.7571]], "relaxed_in": "r²SCAN", "starting_structure": "a calculated one from the Alexandria database"}, "ground_state": {"method": "r²SCAN", "program": "our DFT code", "energy_above_hull_meV_per_atom": 44, "magnetic_order": "antiferromagnetic", "kind_of_order_is_decided_in_this_method": false}, "notes_on_the_results": {"notes": ["Within 1.5 eV of the Fermi level the density of states, per eV and atom and averaged over about 0.1 eV, is highest (2.11) at the lower end of that range. Within 1.5 eV of the Fermi level it is lowest (0.48) at +0.95 eV.", "The remaining notes are on the crystal's structure and ground state.", "The magnetic order is undecided, since the lowest states are too close to rank with confidence. DFT often gives a metal weak moments that the real one lacks, so this one's may not be real."]}, "run_times": {"this_property": ["Our DFT code, r²SCAN single point with density of states (16 atoms, 300 k-points, 1,805-point k-mesh for the density of states, spin-polarised): 2.3 min on 16 vCPUs (AMD EPYC)."]}}